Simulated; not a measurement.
{"formula": "ScTl", "space_group": "P4/mmm", "property": "electric field gradients and quadrupole couplings", "method": {"name": "r²SCAN", "program": "dft", "known_error": "In our tests on 74 crystals, none a known magnet or with a U, 83 quadrupole couplings lay typically 10% from the measured ones, but small ones can be far off, and in four salts with nearly degenerate d orbitals Fe's Mössbauer splittings were mostly 1.6 to 3 times too large."}, "notes": ["The gradients are for atoms at rest. Vzz is the tensor's principal value of largest size. A coupling is the size of eQVzz/h, for the isotope's tabulated quadrupole moment Q (Stone, IAEA, INDC(NDS)-0833, 2021).", "Spin–orbit coupling is left out, which can move the gradients at and beside Tl. In our tests it moved some heavy elements' by next to nothing, and Bi's in Bi₂Se₃ by over half.", "We haven't compared a gradient at Tl with measurement, so the known error doesn't cover it.", "The gradients are those of the magnetic state, whose order, uneven filling of the orbitals or slight distortion can give a site a gradient or an asymmetry that the structure's symmetry forbids. Where it makes a site's atoms differ, the largest is given. An NQR line leaves out the hyperfine field of that order, which would split it.", "The remaining notes are on the crystal's structure and ground state.", "r²SCAN can give a metal moments that are too large, or that the real one lacks, and can choose the wrong order."], "caution": "Some of these results are doubtful; see the notes after them.", "values": {"sites": {"Sc": {"Vzz_1e21_V_per_m2": 1.31, "asymmetry": 0.0, "Vzz_axis": "along c", "isotope": "45Sc", "quadrupole_coupling_size_MHz": 6.97, "highest_NQR_line_MHz": 1.49}, "Tl": {"Vzz_1e21_V_per_m2": -35.0, "asymmetry": 0.0}}}, "structure": {"cell": {"a": 3.266, "c": 4.298}, "sites": [["Sc", "1a", 0, 0, 0], ["Tl", "1d", 0.5, 0.5, 0.5]], "relaxed_in": "r²SCAN", "starting_structure": "a calculated one, made by putting other elements into a structure from the Materials Project or the Crystallography Open Database and relaxing it with the learned potential PET-OMat"}, "ground_state": {"method": "r²SCAN", "program": "dft", "energy_above_hull_meV_per_atom": 0, "magnetic_order": "antiferromagnetic", "kind_of_order_is_decided_in_this_method": false}, "notes_on_the_results": {"notes": ["At Tl, a coarser mesh of k-points may change the gradient by up to a quarter, or by 0.04 × 10²¹ V/m² where it is small.", "The remaining notes are on the crystal's structure and ground state.", "Learned potentials relaxed some other structures of this formula and put them higher, and DFT didn't calculate them, so one may still be lower.", "The magnetic order is undecided, since the lowest states are too close to rank with confidence."]}, "run_times": {"this_property": ["r²SCAN single point with electric field gradients, 2 runs (4 atoms, spin-polarised): 11 s (4,332 k-points) and 99 s (10,368 k-points) on 16 vCPUs."]}}